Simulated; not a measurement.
{"formula": "C12H16Br2CuN4O4", "space_group": "P2_1/c", "property": "refractive index and optical absorption", "method": {"name": "r²SCAN+rVV10 by independent particles, moved to HSE06's gap, without excitons, local fields, phonons or spin–orbit coupling", "program": "dft", "known_error": "We have no test on magnets, and in our tests on 54 other crystals with direct gaps over 1.2 eV, it missed the refractive index measured below the gap by 3% on average."}, "notes": ["The onsets share the error of HSE06's gap. In our tests on nine magnetic oxides of copper, HSE06's gap was always wider than the measured one, by 1.4 eV on average.", "Coordinates of k are in the reciprocal axes of the conventional cell.", "The remaining notes are on the crystal's structure and ground state.", "r²SCAN binds monovalent Cu in oxides too weakly against divalent Cu and the metal, by about 0.1 eV for each Cu atom in our test against measurement. So it makes Cu₂O unstable against CuO and Cu, though the real one is stable.", "Without a U, the gap in r²SCAN+rVV10 of a compound with moments on an open d shell can be several times too narrow.", "r²SCAN+rVV10 can choose the wrong magnetic order, or give one to a crystal that really has none."], "caution": "Some of these results are doubtful; see the notes after them.", "values": {"refractive_index_at_long_wavelengths": 1.69, "electronic_permittivity": 2.87, "refractive_index_at_589_nm": 1.72, "refractive_index_at_589_nm_by_polarisation": {"at 14° from c": 1.53, "along b": 1.8, "at 35° from a": 1.81}, "birefringence_at_long_wavelengths": 0.262, "birefringence_at_589_nm": 0.281, "abbe_number": 37, "onset_of_direct_absorption_at_1_per_μm_eV": 4.82, "onset_above_band_gap_eV": 0.88, "onset_of_direct_absorption_at_10_per_μm_eV": 5.5, "direct_absorption_at_589_nm_per_μm": 0, "efficiency_of_an_ideal_solar_cell_0.5_μm_thick_by_direct_absorption_percent": 0.0}, "structure": {"cell": {"a": 6.249, "b": 10.203, "c": 13.649, "beta": 110.45}, "sites": [["N", "4e", 0.2098, 0.1364, 0.0773], ["N", "4e", 0.2612, 0.6412, 0.9996], ["H", "4e", 0.0172, 0.0079, 0.7888], ["H", "4e", 0.126, 0.1392, 0.8432], ["H", "4e", 0.1445, 0.0484, 0.6343], ["H", "4e", 0.2042, 0.5591, 0.9556], ["H", "4e", 0.2543, 0.7093, 0.2725], ["H", "4e", 0.4298, 0.6446, 0.0461], ["H", "4e", 0.4401, 0.5753, 0.7662], ["H", "4e", 0.5078, 0.0285, 0.1217], ["Cu", "2a", 0, 0, 0], ["C", "4e", 0.1084, 0.2477, 0.5784], ["C", "4e", 0.1372, 0.7518, 0.4893], ["C", "4e", 0.2286, 0.1414, 0.6342], ["C", "4e", 0.4332, 0.1225, 0.1283], ["C", "4e", 0.4354, 0.7245, 0.314], ["C", "4e", 0.4606, 0.1565, 0.6897], ["O", "4e", 0.1191, 0.0451, 0.8543], ["O", "4e", 0.2198, 0.6478, 0.537], ["Br", "4e", 0.1785, 0.13, 0.3496]], "relaxed_in": "r²SCAN+rVV10", "starting_structure": "a measured one from the Crystallography Open Database"}, "ground_state": {"method": "r²SCAN+rVV10", "program": "dft", "energy_above_hull_meV_per_atom": 173, "magnetic_order": "ferromagnetic", "kind_of_order_is_decided_in_this_method": false}, "notes_on_the_results": {"notes": ["Every transition is moved up by 2.22 eV, which makes the least direct gap 3.98 eV, as in HSE06. The band gap in HSE06 is 3.94 eV, and without a phonon or the flip of a spin nothing is absorbed between the two.", "The transition across r²SCAN+rVV10's least direct gap, at the zone-boundary point k = (0.5, 0, 0), is forbidden or nearly so: its Kane energy 2|p|²/m is under 0.01 eV. The first transition at that point whose mean Kane energy is 1 eV or more lies 2.53 eV higher.", "Direct absorption that is under 1 per μm, but can still matter in a thick piece, begins at the least direct gap of 3.98 eV.", "Some polarisation reaches 1 per μm at 4.56 eV, and at 4.94 eV all of them do, a spread of 0.38 eV. The first polarisation lies at 14° from c and the last at 54° from a, 71° apart. In between, the strongest absorption falls back to 1.1 per μm, at 4.91 eV.", "Up to 11 eV, the mean ε₂, smoothed by 0.1 eV, has peaks of 5.2 at 6.6 eV, 3.1 at 7.5 eV, 1.7 at 8.6 eV and 2.7 at 10.7 eV.", "The shift exceeds the gap that it corrects, so the strength of the absorption near the edge is uncertain. Where that absorption is strong, the index is uncertain too, even at long wavelengths. In a magnet one shift for all transitions is crude, and those within an ion's own shell, which colour many such crystals, are missing. Local fields, which are strong in a molecule or a molecular ion, would lower the index most along its bonds, and can halve the birefringence, though they hardly changed a carbonate's.", "The remaining notes are on the crystal's structure and ground state.", "Its volume ends 5% smaller than in the measured structure from which it began. The calculation leaves out thermal and zero-point expansion.", "The magnetic order is undecided, since the lowest states are too close to rank with confidence."]}, "run_times": {"this_property": ["HSE06 single point with band energies (78 atoms, 12 k-points, bands at 7 k-points, spin-polarised): 1.9 min on 32 vCPUs (Intel Xeon).", "r²SCAN+rVV10 single point with independent-particle optics (78 atoms, 48 k-points, 335 bands, k·p interpolation between the k-points, spin-polarised): 4.6 min on 16 vCPUs (Intel Xeon).", "r²SCAN+rVV10 single point with independent-particle optics (78 atoms, 48 k-points, 1 k-point for the optics, 102 empty bands, spin-polarised): 3.3 min on 16 vCPUs (Intel Xeon).", "Together these used 3.1 vCPU-hours."]}}